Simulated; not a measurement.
{"material": "amorphous SiO₂/largely crystalline HfO₂ with an oxide layer of 75% Al and 25% W", "family": "dipole layers between amorphous silica and largely crystalline hafnia", "design": {"dopant": "W", "codopant": "Al", "share": 75}, "added_cations_1e14_per_cm2": {"Al": 5.44, "W": 1.81}, "method": "Learned potentials made this structure. NEP89 quenched the two films, and PET-MAD relaxed them, and then, with every mass set to 25 u, melted the middle of the stack at 5000 K, held it at 3200 K for 4.5 ps, cooled it to 1400 K in 9 ps and then to 100 K, and relaxed it. r²SCAN at 500 eV (PAW, Γ point, dipole correction) then relaxed it for up to 12 steps, towards 0.12 eV/Å. Atoms tagged 0 stayed where the potentials put them, and those tagged 2 moved as one body. The undoped stacks' and crystalline oxides' values were calculated beforehand in the DFT code, with the same PAW files. A threshold shift is the vacuum step of a blank, which is the same stack with a layer of HfO₂, less this stack's.", "check_against_measurements": "This method missed its check: for six elements, differences between mean shifts were 0.32 V off, where 0.25 was allowed and predicting no change gives 0.44. That supports a large change's direction, and not its size. The other quantities are unchecked. Measured with Al alone, in other stacks: +40 mV for each 10¹⁴/cm² (Suarez-Segovia et al., IEEE Electron Device Letters), and +0.12 V for 0.56 nm of its oxide (Zheng et al., IEEE Transactions on Electron Devices, 2022). No measured shift was compared for W.", "limits": "There is no silicon channel, gate metal or fixed charge, and the layer was put at the interface by hand. The potentials have no explicit long-range electrostatics. PET-MAD's energies favour large dipoles more than r²SCAN's do, so it probably exaggerates differences between layers. The slab's free faces can set its gap. The melt's height is fixed by an assumed volume for each oxide, which the added thickness mostly repeats.", "note": "This is one small glass. Its step scatters from glass to glass by 0.6 to 1.2 V, depending on the layer, so only the mean of many is a prediction. A state's shares are as the DFT code divides it among the atoms, and another division would give other shares.", "zero_of_the_shifts": "The blank only adds HfO₂ to HfO₂, which should shift nothing, yet its vacuum step lies 0.26 ± 0.05 V from that of the stack with no layer, for an unknown cause. So the zero of these shifts is unsure by about that much, and those from the blank were mostly more negative than the measured ones.", "threshold_shift_of_all_cells_V": {"mean": 0.065, "standard_error": 0.077, "cells": 125, "mean_from_the_stack_with_no_layer": 0.329}, "r2SCAN": {"vacuum_step_hafnia_less_silica_eV": -1.472, "slab_gap_eV": 3.306, "highest_filled_state_shares": {"O": 0.93, "Si": 0.01, "Hf": 0.01, "W": 0.0, "Al": 0.05}, "lowest_empty_state_shares": {"O": 0.39, "Si": 0.0, "Hf": 0.05, "W": 0.54, "Al": 0.02}, "threshold_shift_V": 0.176, "largest_force_left_eV_per_angstrom": 0.114, "dopants": {"Al": {"effective_coordination_number": 4.0, "oxygen_bond_angstrom": 1.779, "share_of_its_oxygens_on_Si": 0.2, "share_of_its_oxygens_on_Hf": 0.55}, "W": {"effective_coordination_number": 3.98, "oxygen_bond_angstrom": 1.782, "share_of_its_oxygens_on_Si": 0.0, "share_of_its_oxygens_on_Hf": 0.5}}, "Si_O_Si_bridges": 45, "oxygens_on_one_Si": 6, "O_O_bonds": 0}, "structure_from_the_learned_potentials": {"cell_angstrom": [10.5, 10.5, 29.0], "elements": "O O Si O O O O Si O O O Si O O O Si O Si Si O O O O O O O Si O Si Si O O O Si O O Si O Si O Si O O O O Si O O Si O Si O O O O Si O O Si O O Si Si O O Si Si O Si Si O O O O Hf O O O O O O O O O Hf Hf O Hf Hf O O Hf O Hf O O O Hf O Hf Hf O O O O O O Hf Hf O O O Hf Hf O O Hf O Hf O O Hf O O O Hf O O O O Hf Hf O Hf O O O Hf O O O O Hf Hf W Al O O W Al Al O Al O O O Al O O Al O O O O O O O", "tags": "10001001100001100100101100100110101011111001100111110011100001001111001122121112221222121112211211212121222122111212121122221221111222112111212111111111111111111111111", "positions_angstrom": [[6.434, 9.064, 9.918], [10.329, 9.98, 5.492], [3.38, 1.358, 6.195], [6.757, 5.049, 8.389], [0.896, 9.347, 9.869], [6.169, 8.656, 5.692], [4.841, 9.188, 7.874], [3.899, 9.182, 11.724], [3.065, 6.249, 12.807], [3.032, 5.545, 5.267], [8.821, 7.913, 5.568], [7.364, 7.682, 6.235], [7.902, 3.769, 6.42], [8.341, 7.272, 10.275], [3.566, 1.933, 10.728], [0.332, 0.782, 6.31], [10.494, 8.426, 7.6], [4.269, 2.046, 9.221], [10.331, 9.633, 8.689], [9.469, 2.91, 8.416], [9.537, 4.228, 11.108], [4.723, 3.605, 9.016], [4.742, 5.854, 10.399], [5.459, 0.919, 9.308], [10.488, 4.592, 6.712], [1.016, 7.548, 5.301], [10.184, 3.424, 9.812], [3.54, 8.05, 5.929], [9.413, 3.357, 6.855], [4.463, 6.292, 12.008], [8.887, 1.351, 12.934], [0.295, 0.471, 7.914], [10.42, 1.968, 10.552], [10.304, 8.426, 5.97], [4.806, 7.893, 12.098], [1.853, 0.997, 5.875], [0.864, 9.034, 11.444], [5.458, 5.253, 12.802], [4.168, 1.595, 12.265], [2.504, 7.143, 19.081], [10.31, 1.398, 12.064], [9.912, 2.078, 5.988], [6.963, 6.157, 5.932], [6.667, 4.137, 10.757], [0.845, 4.44, 9.196], [3.625, 4.202, 6.033], [1.872, 6.428, 7.432], [2.319, 9.047, 12.137], [7.762, 8.425, 9.299], [3.852, 9.404, 10.129], [5.702, 4.744, 9.616], [10.433, 10.238, 12.088], [3.558, 1.579, 7.802], [3.666, 2.724, 5.343], [5.482, 2.526, 12.432], [5.163, 9.818, 9.296], [4.586, 0.014, 12.318], [4.324, 0.111, 5.728], [2.386, 6.914, 5.949], [5.187, 4.408, 6.4], [7.48, 7.823, 7.835], [8.9, 7.492, 11.795], [4.714, 9.126, 6.273], [2.556, 3.998, 7.256], [0.03, 7.697, 11.75], [9.048, 4.586, 12.636], [6.228, 3.922, 12.298], [0.941, 1.979, 12.97], [6.7, 4.818, 6.778], [1.29, 4.928, 7.668], [8.684, 6.149, 12.66], [8.82, 9.664, 9.222], [6.454, 5.729, 23.669], [1.204, 8.483, 21.908], [8.669, 2.624, 14.846], [1.196, 5.755, 21.717], [3.343, 7.348, 15.951], [1.118, 0.389, 18.584], [8.933, 1.642, 19.209], [4.708, 8.485, 21.896], [4.707, 0.509, 21.712], [6.454, 0.479, 23.664], [0.088, 6.978, 19.409], [2.952, 5.73, 23.663], [9.957, 9.603, 22.206], [8.202, 1.766, 23.301], [2.987, 4.31, 20.08], [8.203, 7.014, 23.298], [8.719, 6.679, 19.858], [3.789, 9.39, 17.772], [9.782, 4.624, 20.055], [4.704, 1.767, 23.295], [4.703, 3.233, 21.906], [1.258, 8.772, 19.178], [10.135, 1.379, 15.354], [9.954, 8.167, 23.733], [6.506, 4.191, 20.123], [8.24, 10.151, 19.149], [6.452, 8.17, 23.72], [4.649, 10.447, 19.243], [4.704, 7.02, 23.29], [6.434, 3.039, 18.054], [6.452, 2.92, 23.73], [0.925, 3.009, 18.905], [1.2, 3.23, 21.905], [9.951, 5.726, 23.669], [8.21, 8.48, 21.908], [6.89, 6.558, 17.15], [9.949, 4.349, 22.198], [9.951, 2.918, 23.726], [1.723, 2.344, 16.425], [7.565, 10.367, 14.637], [8.18, 3.468, 18.935], [2.95, 4.351, 22.198], [0.763, 8.485, 17.208], [2.957, 8.169, 23.72], [10.293, 1.566, 17.418], [9.957, 0.477, 23.678], [1.903, 1.629, 19.88], [8.076, 5.506, 18.378], [2.951, 2.919, 23.726], [2.957, 9.602, 22.195], [8.21, 0.504, 21.72], [4.705, 5.754, 21.713], [3.867, 1.849, 19.305], [1.202, 1.766, 23.298], [2.958, 0.478, 23.662], [6.599, 5.024, 16.003], [9.027, 10.388, 17.35], [6.379, 9.875, 20.081], [1.75, 1.343, 14.676], [6.454, 4.351, 22.2], [8.2, 3.226, 21.906], [1.201, 7.016, 23.297], [9.008, 3.119, 16.966], [6.503, 8.453, 16.317], [8.201, 5.754, 21.717], [1.262, 5.209, 19.429], [2.19, 5.172, 17.597], [2.844, 9.869, 20.124], [1.199, 0.508, 21.717], [2.082, 9.988, 15.248], [6.46, 9.602, 22.195], [4.81, 3.942, 19.056], [6.422, 10.213, 16.004], [5.962, 3.418, 16.38], [7.758, 8.012, 18.778], [6.285, 0.301, 17.747], [10.344, 7.995, 15.73], [2.642, 3.842, 16.484], [2.589, 6.229, 14.502], [5.019, 5.967, 18.114], [3.374, 9.185, 16.077], [0.916, 6.908, 14.812], [9.829, 4.043, 13.935], [9.92, 9.398, 20.064], [3.382, 6.586, 17.641], [2.721, 4.624, 14.994], [8.892, 7.108, 16.184], [8.79, 10.056, 13.371], [6.749, 2.145, 15.463], [4.775, 10.18, 15.363], [4.294, 3.516, 17.038], [9.888, 9.239, 14.56], [8.17, 8.75, 12.44], [7.64, 3.783, 13.087], [3.359, 1.818, 13.624]]}, "structure_after_r2SCAN": {"cell_angstrom": [10.5, 10.5, 29.0], "elements": "O O Si O O O O Si O O O Si O O O Si O Si Si O O O O O O O Si O Si Si O O O Si O O Si O Si O Si O O O O Si O O Si O Si O O O O Si O O Si O O Si Si O O Si Si O Si Si O O O O Hf O O O O O O O O O Hf Hf O Hf Hf O O Hf O Hf O O O Hf O Hf Hf O O O O O O Hf Hf O O O Hf Hf O O Hf O Hf O O Hf O O O Hf O O O O Hf Hf O Hf O O O Hf O O O O Hf Hf W Al O O W Al Al O Al O O O Al O O Al O O O O O O O", "tags": "10001001100001100100101100100110101011111001100111110011100001001111001122121112221222121112211211212121222122111212121122221221111222112111212111111111111111111111111", "positions_angstrom": [[6.467, 9.045, 9.917], [10.329, 9.98, 5.492], [3.38, 1.358, 6.195], [6.757, 5.049, 8.389], [0.988, 9.336, 9.787], [6.169, 8.656, 5.692], [4.841, 9.188, 7.874], [3.999, 9.171, 11.705], [3.14, 6.212, 12.636], [3.032, 5.545, 5.267], [8.821, 7.913, 5.568], [7.364, 7.682, 6.235], [7.902, 3.769, 6.42], [8.394, 7.201, 10.215], [3.642, 1.911, 10.719], [0.332, 0.782, 6.31], [10.494, 8.426, 7.6], [4.305, 2.034, 9.2], [10.331, 9.633, 8.689], [9.469, 2.91, 8.416], [9.58, 4.182, 11.052], [4.723, 3.605, 9.016], [4.826, 5.88, 10.342], [5.511, 0.918, 9.259], [10.488, 4.592, 6.712], [1.016, 7.548, 5.301], [10.239, 3.406, 9.77], [3.54, 8.05, 5.929], [9.413, 3.357, 6.855], [4.574, 6.291, 11.936], [9.058, 1.329, 12.814], [0.295, 0.471, 7.914], [10.558, 1.947, 10.446], [10.304, 8.426, 5.97], [4.912, 7.89, 12.091], [1.853, 0.997, 5.875], [0.987, 8.982, 11.348], [5.571, 5.263, 12.746], [4.304, 1.585, 12.225], [2.829, 7.028, 18.855], [10.47, 1.364, 11.944], [9.912, 2.078, 5.988], [6.963, 6.157, 5.932], [6.726, 4.122, 10.709], [0.876, 4.445, 9.186], [3.625, 4.202, 6.033], [1.872, 6.428, 7.432], [2.412, 9.02, 12.098], [7.789, 8.393, 9.302], [3.908, 9.406, 10.119], [5.731, 4.725, 9.599], [10.548, 10.195, 11.971], [3.558, 1.579, 7.802], [3.666, 2.724, 5.343], [5.616, 2.512, 12.377], [5.214, 9.817, 9.278], [4.706, 0.001, 12.271], [4.324, 0.111, 5.728], [2.386, 6.914, 5.949], [5.187, 4.408, 6.4], [7.48, 7.823, 7.835], [9.021, 7.438, 11.706], [4.714, 9.126, 6.273], [2.556, 3.998, 7.256], [0.15, 7.639, 11.619], [9.159, 4.56, 12.58], [6.339, 3.921, 12.26], [1.161, 1.882, 12.808], [6.7, 4.818, 6.778], [1.29, 4.928, 7.668], [8.823, 6.127, 12.622], [8.846, 9.641, 9.272], [6.806, 5.615, 23.418], [1.556, 8.369, 21.657], [8.878, 2.552, 14.722], [1.547, 5.642, 21.466], [3.586, 7.232, 15.727], [1.455, 0.281, 18.363], [9.23, 1.516, 18.963], [5.06, 8.371, 21.646], [5.058, 0.396, 21.46], [6.806, 0.365, 23.413], [0.407, 6.866, 19.182], [3.303, 5.617, 23.412], [10.308, 9.489, 21.955], [8.554, 1.652, 23.05], [3.313, 4.193, 19.838], [8.554, 6.901, 23.048], [9.038, 6.54, 19.593], [4.096, 9.259, 17.532], [10.098, 4.507, 19.802], [5.056, 1.654, 23.044], [5.054, 3.12, 21.655], [1.591, 8.66, 18.955], [10.352, 1.275, 15.174], [10.305, 8.054, 23.482], [6.837, 4.111, 19.881], [8.575, 10.0, 18.928], [6.803, 8.057, 23.469], [4.974, 10.329, 19.0], [5.055, 6.906, 23.039], [6.723, 2.932, 17.829], [6.803, 2.806, 23.479], [1.243, 2.896, 18.698], [1.551, 3.117, 21.654], [10.303, 5.612, 23.418], [8.562, 8.366, 21.657], [7.189, 6.407, 16.88], [10.301, 4.236, 21.948], [10.302, 2.804, 23.475], [1.971, 2.234, 16.241], [7.826, 10.25, 14.505], [8.477, 3.356, 18.708], [3.302, 4.237, 21.948], [1.061, 8.35, 17.01], [3.309, 8.056, 23.469], [10.571, 1.427, 17.231], [10.309, 0.364, 23.426], [2.246, 1.531, 19.635], [8.392, 5.382, 18.111], [3.303, 2.806, 23.474], [3.308, 9.489, 21.944], [8.561, 0.39, 21.47], [5.057, 5.641, 21.462], [4.204, 1.726, 19.059], [1.554, 1.653, 23.046], [3.31, 0.365, 23.411], [6.896, 4.865, 15.758], [9.407, 10.208, 17.157], [6.706, 9.765, 19.837], [1.922, 1.202, 14.526], [6.806, 4.238, 21.949], [8.552, 3.113, 21.655], [1.552, 6.903, 23.046], [9.285, 3.014, 16.777], [6.716, 8.297, 16.093], [8.553, 5.64, 21.466], [1.581, 5.098, 19.189], [2.49, 5.065, 17.363], [3.195, 9.744, 19.884], [1.551, 0.394, 21.466], [2.292, 9.854, 15.085], [6.812, 9.489, 21.944], [5.126, 3.849, 18.828], [6.608, 10.054, 15.773], [6.208, 3.285, 16.166], [8.087, 7.899, 18.555], [6.577, 0.18, 17.493], [10.597, 7.922, 15.54], [2.916, 3.719, 16.25], [2.776, 6.127, 14.341], [5.322, 5.847, 17.867], [3.614, 9.059, 15.857], [1.115, 6.784, 14.638], [10.005, 3.985, 13.814], [10.269, 9.302, 19.833], [3.683, 6.476, 17.405], [2.973, 4.52, 14.776], [9.149, 7.024, 15.988], [9.023, 10.008, 13.218], [6.966, 2.009, 15.258], [4.978, 10.028, 15.084], [4.56, 3.4, 16.827], [10.151, 9.157, 14.357], [8.316, 8.718, 12.324], [7.755, 3.778, 13.035], [3.545, 1.808, 13.609]]}, "run_times": ["melt and quench of 2 cells with the learned potential PET-MAD, 64 runs (167 atoms): 2,477 to 5,431 s each on 4 vCPUs (AMD EPYC, Intel Xeon).", "r²SCAN relaxation, 128 runs (167 atoms): 90 to 1,024 s each on 16 vCPUs (AMD EPYC, Intel Xeon).", "HSE06 single point, 4 runs (167 atoms): 403 to 511 s each on 16 vCPUs (AMD EPYC)."]}